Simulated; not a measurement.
{"formula": "SrCa3Au", "space_group": "Pm-3m", "property": "plasma frequency and Fermi velocity", "method": {"name": "r²SCAN", "program": "The DFT code and BoltzTraP2 26.3.1", "known_error": "In our tests on 28 metals, its plasma frequencies missed the measured ones by 13% in the median and were mostly too high, most of all in the magnets Fe and FeSn, at 1.7 and 2.6 times the measured."}, "notes": ["BoltzTraP2 interpolated the bands from 110 irreducible k-points. The sums over the Fermi surface are at 300 K, without spin–orbit coupling. The plasma frequency is Drude's, unscreened. All electrons are taken to have one mean free path λ, which isn't calculated. Correlations that make electrons heavier are left out.", "These are the figures of the magnetic order that is given, and can change much with that order.", "The remaining notes are on the crystal's structure and ground state.", "r²SCAN can give a metal moments that are too large, or that the real one lacks, and can choose the wrong order."], "structure": {"cell": {"a": 5.855}, "sites": [["Sr", "1a", 0, 0, 0], ["Ca", "3c", 0, 0.5, 0.5], ["Au", "1b", 0.5, 0.5, 0.5]], "relaxed_in": "r²SCAN", "starting_structure": "a calculated one from the Alexandria database"}, "values": {"plasma_frequency_eV": 3.21, "rms_fermi_velocity_1e5_m_per_s": 5.57, "resistivity_times_mean_free_path_1e-16_ohm_m2": 27.7, "spin_polarisation_of_current_percent": 7}, "ground_state": {"method": "r²SCAN", "program": "dft", "energy_above_hull_meV_per_atom": 38, "magnetic_order": "ferromagnetic"}, "notes_on_the_results": {"notes": ["The mean plasma frequency is 2.18 eV for the spin of the positive moments and 2.35 eV for the spin of the negative moments, which add in squares. In these sums the two spins have 0.26 and 0.25 states per eV and atom, with root-mean-square velocities of 5.31 and 5.82 × 10⁵ m/s. With one relaxation time, the current's spin polarisation is 7%, in favour of the spin of the negative moments."]}, "run_times": {"this_property": ["r²SCAN single point with band energies, 2 runs (5 atoms, 500 k-points, spin-polarised): 32 s (bands at 56 k-points) and 34 s (bands at 28 k-points) on 4 vCPUs.", "r²SCAN single point with band energies, 3 runs (5 atoms, 500 k-points, spin-polarised): from 10 s (bands at 110 k-points) to 39 s (bands at 320 k-points) on 16 vCPUs, summing to 68 s.", "BoltzTraP2, band interpolation and Boltzmann transport, 3 runs (5 atoms, 10 bands): from 7 s (110 irreducible k-points) to 10 s (56 irreducible k-points) on 4 vCPUs (Intel Xeon), summing to 25 s.", "Together these used 24 vCPU-minutes."]}}